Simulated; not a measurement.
{"material": "amorphous Y₀.₈Al₀.₂O₁.₅ on Ge", "family": "amorphous insulators on silicon, germanium and other cubic channels", "design": {"channel": "Ge", "host": "Y", "guest": "Al", "share": 0.2, "nitrogen": 0}, "what": "one periodic stack of amorphous Y₀.₈Al₀.₂O₁.₅ and Ge(001), with two interfaces", "formula": "Al10Y40Ge88O91", "method": "A stack is periodic, with two abrupt interfaces on Ge(001), and has no native oxide, interlayer, hydrogen or fixed charge. The insulator has just enough extra anions to take the electrons of the faces' cut bonds. The insulator was melted and quenched between the faces by the learned potential PET-MAD, with every mass set to 25 u, under restraints that keep the channel whole, its back bonds free of anions, the anions apart and the film unpolarised. Then r²SCAN relaxed it for up to about eight steps at one k-point, with the channel's inner planes held, and lined up the two sides by the potentials at their atoms. The insulator's edges are medians over 6 cells of the glass alone, which PET-MAD quenched and r²SCAN relaxed. They are from PBE0 with 1/ε∞ of exact exchange, in one snapshot of PET-MAD's zero-point and 300 K vibrations. The channel's edges are HSE06's at r²SCAN's lattice, with the valence edge raised as spin–orbit coupling raises r²SCAN's. The code is our DFT code, but for the channel's lattice and spin–orbit shift and the glass's ε∞, which are VASP's.", "check_against_measurements": {"summary": "This method failed its check, against internal photoemission from one group on 12 channels and photoemission from seven groups on silicon. Between channels, a change in the insulator's conduction edge over the channel's valence edge was 0.68 eV off (root mean square), where 0.5 was allowed and predicting no change gives 0.70. A change of insulator was 0.69 eV off for electrons, against 0.64, and 0.87 for holes, against 0.92. Without silica, both were about twice as far off as predicting no change. Against internal photoemission, the conduction edges of insulators other than silica lay 0.5 eV too low on silicon, on average, and 0.5 eV too high on germanium. Barriers for holes were 0.7 eV too high on average, and Al₂O₃'s and HfO₂'s on silicon 0.9 to 2.3 eV too high. Nine of the alloy channels weren't compared, SiGe among them. The channel's gap, which the barrier for electrons subtracts, is unchecked, as are the density, the permittivity and the bonds.", "properties": {}}, "caveats": ["The potential feels no long-range field, and it sets where the ions near the interface end up, and so the interface's dipole. Melting eight pairs again in r²SCAN moved their mean barriers by up to 0.7 eV, and the standard errors leave that out.", "A stack has a gap if r²SCAN gives it over 0.3 eV at its one k-point. The others are averaged in, and the mean is unsound if they are the majority.", "By our own rule, a cell is partly crystallised if its cations' strongest Bragg peak is over half a perfect crystal's. Glassy ones have 0.15 to 0.4 of it, and some lie between.", "The hybrid's gaps of these glasses can miss those of real films by about 2 eV either way. Silica's is 9.9 eV against a measured 8.9 (Afanas'ev and Stesmans, 2000)."], "this_stack": {"electron_barrier_ev": 3.034, "hole_barrier_ev": 2.445, "r2scan_gap_at_one_k_point_ev": 0.856}, "mean_of_all_stacks": {"electron_barrier_ev": 2.698, "hole_barrier_ev": 2.779, "percent_with_a_gap": 90.0}, "partly_crystallised": false, "strongest_bragg_peak_of_the_cations": 0.286, "mean_atom_of_the_channel_faces": {"bonds_to_insulator_anions": 1.938, "bonds_to_insulator_cations": 0.0, "bonds_along_the_face": 0.125, "share_with_under_four_bonds": 0.0}, "largest_force_left_ev_angstrom": 0.565, "quench_ps": 13.8, "structure_from_learned_potential": {"lattice_angstrom": [[11.361, 0.0, 0.0], [0.0, 11.361, 0.0], [0.0, 0.0, 32.141]], "sites_fractional": [["Ge", 0.0367, 0.0727, 0.4405], ["Ge", 0.2089, 0.2228, 0.4447], ["Ge", 0.0423, 0.535, 0.4405], ["Ge", 0.1956, 0.7857, 0.4553], ["Ge", 0.513, 0.0528, 0.4571], ["Ge", 0.7304, 0.2561, 0.4403], ["Ge", 0.5385, 0.5175, 0.4451], ["Ge", 0.7428, 0.7479, 0.442], ["Ge", 0.1346, 0.3793, 0.398], ["Ge", 0.3731, 0.1347, 0.4032], ["Ge", 0.1126, 0.8983, 0.3986], ["Ge", 0.3811, 0.6384, 0.4076], ["Ge", 0.6228, 0.3837, 0.3932], ["Ge", 0.8731, 0.1422, 0.3981], ["Ge", 0.6146, 0.8933, 0.4061], ["Ge", 0.8838, 0.6357, 0.3973], ["Ge", 0.0021, 0.2592, 0.3536], ["Ge", 0.2575, 0.0037, 0.3558], ["Ge", 0.004, 0.7588, 0.3532], ["Ge", 0.264, 0.5083, 0.3563], ["Ge", 0.4969, 0.2513, 0.3541], ["Ge", 0.7507, 0.0018, 0.3573], ["Ge", 0.5023, 0.756, 0.3577], ["Ge", 0.7586, 0.5052, 0.3532], ["Ge", 0.125, 0.125, 0.3093], ["Ge", 0.375, 0.375, 0.3093], ["Ge", 0.125, 0.625, 0.3093], ["Ge", 0.375, 0.875, 0.3093], ["Ge", 0.625, 0.125, 0.3093], ["Ge", 0.875, 0.375, 0.3093], ["Ge", 0.625, 0.625, 0.3093], ["Ge", 0.875, 0.875, 0.3093], ["Ge", 0.0, 0.0, 0.2651], ["Ge", 0.25, 0.25, 0.2651], ["Ge", 0.0, 0.5, 0.2651], ["Ge", 0.25, 0.75, 0.2651], ["Ge", 0.5, 0.0, 0.2651], ["Ge", 0.75, 0.25, 0.2651], ["Ge", 0.5, 0.5, 0.2651], ["Ge", 0.75, 0.75, 0.2651], ["Ge", 0.125, 0.375, 0.2209], ["Ge", 0.375, 0.125, 0.2209], ["Ge", 0.125, 0.875, 0.2209], ["Ge", 0.375, 0.625, 0.2209], ["Ge", 0.625, 0.375, 0.2209], ["Ge", 0.875, 0.125, 0.2209], ["Ge", 0.625, 0.875, 0.2209], ["Ge", 0.875, 0.625, 0.2209], ["Ge", 0.0, 0.25, 0.1767], ["Ge", 0.25, 0.0, 0.1767], ["Ge", 0.0, 0.75, 0.1767], ["Ge", 0.25, 0.5, 0.1767], ["Ge", 0.5, 0.25, 0.1767], ["Ge", 0.75, 0.0, 0.1767], ["Ge", 0.5, 0.75, 0.1767], ["Ge", 0.75, 0.5, 0.1767], ["Ge", 0.125, 0.125, 0.1326], ["Ge", 0.375, 0.375, 0.1326], ["Ge", 0.125, 0.625, 0.1326], ["Ge", 0.375, 0.875, 0.1326], ["Ge", 0.625, 0.125, 0.1326], ["Ge", 0.875, 0.375, 0.1326], ["Ge", 0.625, 0.625, 0.1326], ["Ge", 0.875, 0.875, 0.1326], ["Ge", 0.0028, 0.9984, 0.0887], ["Ge", 0.2568, 0.2453, 0.0884], ["Ge", 0.0072, 0.4955, 0.0885], ["Ge", 0.2528, 0.7481, 0.086], ["Ge", 0.5016, 0.9983, 0.0874], ["Ge", 0.7519, 0.2497, 0.0863], ["Ge", 0.5047, 0.4974, 0.0881], ["Ge", 0.7537, 0.7477, 0.0906], ["Ge", 0.1418, 0.3788, 0.045], ["Ge", 0.3786, 0.1212, 0.042], ["Ge", 0.1248, 0.8749, 0.0432], ["Ge", 0.384, 0.6209, 0.0427], ["Ge", 0.635, 0.3825, 0.0419], ["Ge", 0.8845, 0.1262, 0.0437], ["Ge", 0.635, 0.874, 0.0467], ["Ge", 0.8852, 0.6282, 0.0485], ["Ge", 0.0303, 0.241, 0.0034], ["Ge", 0.2321, 0.0118, 0.9983], ["Ge", 0.9869, 0.7588, 0.0004], ["Ge", 0.2817, 0.4808, 0.9965], ["Ge", 0.4929, 0.2666, 0.0013], ["Ge", 0.7826, 0.9731, 0.0035], ["Ge", 0.5341, 0.7296, 0.0026], ["Ge", 0.755, 0.53, 0.0014], ["O", 0.5462, 0.2147, 0.9537], ["O", 0.386, 0.3691, 0.9794], ["Y", 0.8008, 0.3346, 0.8237], ["O", 0.4866, 0.6759, 0.6051], ["Al", 0.8786, 0.1116, 0.6342], ["O", 0.6781, 0.4182, 0.6284], ["O", 0.5297, 0.1837, 0.8723], ["Al", 0.3791, 0.7768, 0.624], ["O", 0.4888, 0.785, 0.9532], ["O", 0.6478, 0.2641, 0.7938], ["O", 0.1641, 0.6291, 0.459], ["O", 0.9266, 0.5607, 0.8742], ["Al", 0.6042, 0.7271, 0.5725], ["O", 0.4584, 0.8308, 0.6686], ["O", 0.6851, 0.5021, 0.8313], ["Y", 0.795, 0.5672, 0.6132], ["Al", 0.5179, 0.9511, 0.7553], ["O", 0.8164, 0.765, 0.4887], ["Y", 0.4242, 0.3224, 0.9017], ["O", 0.471, 0.3994, 0.7418], ["Y", 0.5538, 0.2212, 0.7342], ["Y", 0.2877, 0.3555, 0.7105], ["Y", 0.1194, 0.1912, 0.9095], ["O", 0.9976, 0.8141, 0.8499], ["O", 0.255, 0.7422, 0.8818], ["Y", 0.328, 0.1456, 0.8187], ["Y", 0.9956, 0.4109, 0.7237], ["O", 0.3472, 0.6244, 0.7246], ["Y", 0.1146, 0.8421, 0.908], ["Y", 0.0185, 0.7794, 0.7688], ["O", 0.9504, 0.7665, 0.6364], ["Al", 0.9593, 0.8668, 0.6785], ["Y", 0.336, 0.5305, 0.6001], ["O", 0.2026, 0.0174, 0.5439], ["O", 0.6128, 0.6167, 0.7577], ["O", 0.4589, 0.0511, 0.5093], ["O", 0.5144, 0.7542, 0.8673], ["O", 0.0423, 0.7057, 0.953], ["O", 0.9665, 0.345, 0.7882], ["Y", 0.0687, 0.3354, 0.6287], ["Y", 0.6482, 0.7155, 0.8141], ["Y", 0.8194, 0.5741, 0.5098], ["O", 0.8335, 0.8334, 0.7084], ["Al", 0.7635, 0.3461, 0.6695], ["Y", 0.6796, 0.8596, 0.667], ["Al", 0.8975, 0.7993, 0.5858], ["O", 0.0991, 0.2563, 0.6949], ["O", 0.6242, 0.8994, 0.7913], ["O", 0.7984, 0.4339, 0.714], ["O", 0.412, 0.4499, 0.6579], ["Al", 0.2775, 0.5915, 0.7717], ["O", 0.196, 0.4622, 0.7651], ["Y", 0.3461, 0.7985, 0.8238], ["Y", 0.6318, 0.0757, 0.8244], ["O", 0.8288, 0.4273, 0.5581], ["Y", 0.7922, 0.6269, 0.7281], ["O", 0.5445, 0.8572, 0.5521], ["O", 0.16, 0.4588, 0.6747], ["O", 0.1188, 0.8208, 0.503], ["O", 0.1318, 0.1292, 0.9837], ["O", 0.7582, 0.7232, 0.8767], ["O", 0.3266, 0.9135, 0.6049], ["O", 0.2855, 0.6904, 0.5565], ["O", 0.7607, 0.3338, 0.8921], ["Y", 0.2829, 0.8026, 0.7098], ["Y", 0.3298, 0.193, 0.5518], ["O", 0.9893, 0.0545, 0.4934], ["O", 0.1264, 0.161, 0.8402], ["O", 0.0385, 0.0155, 0.9014], ["O", 0.5717, 0.0002, 0.7069], ["O", 0.7928, 0.338, 0.4809], ["Y", 0.1421, 0.3471, 0.817], ["O", 0.9906, 0.9147, 0.5702], ["Y", 0.6568, 0.8332, 0.9166], ["O", 0.0326, 0.975, 0.773], ["O", 0.61, 0.9859, 0.8866], ["O", 0.9821, 0.0151, 0.6625], ["Y", 0.5124, 0.2985, 0.6357], ["O", 0.9882, 0.6068, 0.727], ["Y", 0.6982, 0.163, 0.9116], ["O", 0.7009, 0.2094, 0.554], ["O", 0.7504, 0.021, 0.6247], ["O", 0.4084, 0.209, 0.6863], ["Y", 0.6256, 0.0387, 0.568], ["Y", 0.123, 0.0906, 0.7252], ["Y", 0.4166, 0.0217, 0.9088], ["O", 0.8461, 0.7006, 0.7969], ["O", 0.9423, 0.4917, 0.6457], ["O", 0.3886, 0.8721, 0.7605], ["O", 0.8705, 0.8542, 0.9828], ["O", 0.2444, 0.2579, 0.4957], ["O", 0.7396, 0.7827, 0.5971], ["Y", 0.5133, 0.5709, 0.6993], ["Y", 0.5101, 0.446, 0.8056], ["O", 0.3606, 0.3342, 0.8357], ["Y", 0.0805, 0.6266, 0.663], ["O", 0.811, 0.1254, 0.8468], ["O", 0.4839, 0.1198, 0.6012], ["O", 0.2418, 0.5369, 0.9479], ["O", 0.1996, 0.7265, 0.7804], ["Y", 0.3995, 0.6476, 0.9081], ["O", 0.2635, 0.6938, 0.6458], ["O", 0.1177, 0.3771, 0.8837], ["O", 0.6843, 0.6594, 0.6723], ["O", 0.3399, 0.9755, 0.8523], ["O", 0.6648, 0.611, 0.4579], ["O", 0.5277, 0.4333, 0.4894], ["O", 0.9719, 0.163, 0.5917], ["O", 0.2367, 0.2073, 0.7638], ["O", 0.4818, 0.0884, 0.7801], ["O", 0.8813, 0.2532, 0.6576], ["O", 0.0862, 0.812, 0.7035], ["Y", 0.7159, 0.5164, 0.8979], ["O", 0.3417, 0.8155, 0.4674], ["O", 0.2192, 0.1991, 0.6071], ["O", 0.6635, 0.593, 0.5536], ["O", 0.9294, 0.6635, 0.5607], ["O", 0.9984, 0.5063, 0.4922], ["O", 0.4408, 0.3632, 0.5736], ["O", 0.0064, 0.3082, 0.9554], ["O", 0.5157, 0.4952, 0.901], ["Al", 0.8944, 0.6956, 0.8503], ["Y", 0.9824, 0.0288, 0.8364], ["Y", 0.8761, 0.2535, 0.5384], ["O", 0.6497, 0.6365, 0.9792], ["O", 0.153, 0.4851, 0.5845], ["Y", 0.6205, 0.3942, 0.5466], ["Al", 0.0683, 0.955, 0.5253], ["Y", 0.1415, 0.0255, 0.6124], ["O", 0.3856, 0.5982, 0.8123], ["Y", 0.0308, 0.4965, 0.9251], ["O", 0.2392, 0.9971, 0.682], ["O", 0.8364, 0.5034, 0.9566], ["O", 0.6511, 0.247, 0.6805], ["O", 0.2663, 0.9425, 0.951], ["Y", 0.3495, 0.869, 0.5348], ["O", 0.6398, 0.1453, 0.465], ["Y", 0.1138, 0.6192, 0.5374], ["O", 0.3065, 0.1744, 0.9111], ["O", 0.7173, 0.0083, 0.9563], ["Y", 0.4155, 0.0302, 0.659]]}, "structure_after_r2scan": {"lattice_angstrom": [[11.361, 0.0, 0.0], [0.0, 11.361, 0.0], [0.0, 0.0, 32.141]], "sites_fractional": [["Ge", 0.0291, 0.0653, 0.4382], ["Ge", 0.1999, 0.2132, 0.4433], ["Ge", 0.0234, 0.5306, 0.4343], ["Ge", 0.1815, 0.7724, 0.4491], ["Ge", 0.5097, 0.047, 0.4529], ["Ge", 0.7261, 0.2532, 0.4371], ["Ge", 0.533, 0.5094, 0.4452], ["Ge", 0.7376, 0.7406, 0.4425], ["Ge", 0.1251, 0.3729, 0.3983], ["Ge", 0.3668, 0.1319, 0.4022], ["Ge", 0.1084, 0.8975, 0.3954], ["Ge", 0.3849, 0.63, 0.4077], ["Ge", 0.6164, 0.3824, 0.3914], ["Ge", 0.8686, 0.138, 0.3957], ["Ge", 0.6118, 0.8893, 0.4071], ["Ge", 0.8719, 0.6362, 0.3947], ["Ge", 0.9999, 0.2547, 0.3521], ["Ge", 0.2556, 0.0022, 0.354], ["Ge", 0.0003, 0.7553, 0.352], ["Ge", 0.2564, 0.5035, 0.3572], ["Ge", 0.4924, 0.2471, 0.353], ["Ge", 0.7463, 0.9972, 0.3563], ["Ge", 0.5005, 0.7565, 0.3579], ["Ge", 0.7537, 0.5027, 0.3517], ["Ge", 0.125, 0.125, 0.3093], ["Ge", 0.375, 0.375, 0.3093], ["Ge", 0.125, 0.625, 0.3093], ["Ge", 0.375, 0.875, 0.3093], ["Ge", 0.625, 0.125, 0.3093], ["Ge", 0.875, 0.375, 0.3093], ["Ge", 0.625, 0.625, 0.3093], ["Ge", 0.875, 0.875, 0.3093], ["Ge", 0.0, 0.0, 0.2651], ["Ge", 0.25, 0.25, 0.2651], ["Ge", 0.0, 0.5, 0.2651], ["Ge", 0.25, 0.75, 0.2651], ["Ge", 0.5, 0.0, 0.2651], ["Ge", 0.75, 0.25, 0.2651], ["Ge", 0.5, 0.5, 0.2651], ["Ge", 0.75, 0.75, 0.2651], ["Ge", 0.125, 0.375, 0.2209], ["Ge", 0.375, 0.125, 0.2209], ["Ge", 0.125, 0.875, 0.2209], ["Ge", 0.375, 0.625, 0.2209], ["Ge", 0.625, 0.375, 0.2209], ["Ge", 0.875, 0.125, 0.2209], ["Ge", 0.625, 0.875, 0.2209], ["Ge", 0.875, 0.625, 0.2209], ["Ge", 0.0, 0.25, 0.1767], ["Ge", 0.25, 0.0, 0.1767], ["Ge", 0.0, 0.75, 0.1767], ["Ge", 0.25, 0.5, 0.1767], ["Ge", 0.5, 0.25, 0.1767], ["Ge", 0.75, 0.0, 0.1767], ["Ge", 0.5, 0.75, 0.1767], ["Ge", 0.75, 0.5, 0.1767], ["Ge", 0.125, 0.125, 0.1326], ["Ge", 0.375, 0.375, 0.1326], ["Ge", 0.125, 0.625, 0.1326], ["Ge", 0.375, 0.875, 0.1326], ["Ge", 0.625, 0.125, 0.1326], ["Ge", 0.875, 0.375, 0.1326], ["Ge", 0.625, 0.625, 0.1326], ["Ge", 0.875, 0.875, 0.1326], ["Ge", 0.0005, 0.9983, 0.0883], ["Ge", 0.2553, 0.2449, 0.0881], ["Ge", 0.0048, 0.4958, 0.0887], ["Ge", 0.2519, 0.7472, 0.0864], ["Ge", 0.4997, 0.9985, 0.0872], ["Ge", 0.7498, 0.2497, 0.0862], ["Ge", 0.5036, 0.4967, 0.0878], ["Ge", 0.7519, 0.7478, 0.0902], ["Ge", 0.1337, 0.3736, 0.0447], ["Ge", 0.3716, 0.1153, 0.0406], ["Ge", 0.12, 0.8693, 0.0433], ["Ge", 0.3767, 0.6152, 0.042], ["Ge", 0.6275, 0.3772, 0.0405], ["Ge", 0.8767, 0.1217, 0.0424], ["Ge", 0.629, 0.8705, 0.0457], ["Ge", 0.8779, 0.6226, 0.0476], ["Ge", 0.0231, 0.2348, 0.0028], ["Ge", 0.2216, 0.0057, 0.9971], ["Ge", 0.9811, 0.7528, 0.0004], ["Ge", 0.2729, 0.4716, 0.996], ["Ge", 0.4835, 0.2606, 0.0002], ["Ge", 0.776, 0.9665, 0.0017], ["Ge", 0.5245, 0.726, 0.0022], ["Ge", 0.7447, 0.5263, 0.0002], ["O", 0.5344, 0.2065, 0.9524], ["O", 0.3737, 0.3589, 0.9781], ["Y", 0.7769, 0.3159, 0.8222], ["O", 0.4643, 0.6518, 0.6042], ["Al", 0.8582, 0.0913, 0.6314], ["O", 0.662, 0.3936, 0.6265], ["O", 0.5102, 0.1641, 0.8706], ["Al", 0.3539, 0.7544, 0.6199], ["O", 0.4768, 0.7773, 0.9522], ["O", 0.6241, 0.2456, 0.7921], ["O", 0.1542, 0.621, 0.4395], ["O", 0.9119, 0.5518, 0.873], ["Al", 0.5836, 0.705, 0.573], ["O", 0.4322, 0.8083, 0.6655], ["O", 0.6653, 0.4863, 0.8296], ["Y", 0.7784, 0.5454, 0.613], ["Al", 0.4977, 0.9299, 0.7536], ["O", 0.808, 0.7489, 0.4899], ["Y", 0.4094, 0.3072, 0.8995], ["O", 0.4483, 0.3829, 0.7402], ["Y", 0.5254, 0.2036, 0.7337], ["Y", 0.2687, 0.3443, 0.7064], ["Y", 0.1044, 0.1809, 0.9082], ["O", 0.9787, 0.8044, 0.8478], ["O", 0.2367, 0.726, 0.8817], ["Y", 0.3075, 0.1296, 0.8172], ["Y", 0.9685, 0.3904, 0.7252], ["O", 0.3177, 0.601, 0.7202], ["Y", 0.0975, 0.8322, 0.9063], ["Y", 0.9962, 0.7686, 0.7672], ["O", 0.9345, 0.7473, 0.6344], ["Al", 0.9402, 0.8493, 0.6761], ["Y", 0.3002, 0.5028, 0.6055], ["O", 0.1875, 0.9938, 0.5396], ["O", 0.5904, 0.6016, 0.7565], ["O", 0.4554, 0.03, 0.5043], ["O", 0.4912, 0.7353, 0.8646], ["O", 0.0307, 0.6972, 0.9524], ["O", 0.9455, 0.325, 0.7883], ["Y", 0.0472, 0.3167, 0.6253], ["Y", 0.6281, 0.7006, 0.8134], ["Y", 0.8038, 0.5531, 0.5091], ["O", 0.8144, 0.8164, 0.7059], ["Al", 0.7421, 0.3224, 0.6691], ["Y", 0.6598, 0.8416, 0.665], ["Al", 0.8783, 0.778, 0.584], ["O", 0.0806, 0.2537, 0.6934], ["O", 0.6069, 0.8822, 0.789], ["O", 0.7768, 0.4159, 0.7122], ["O", 0.4045, 0.4286, 0.6577], ["Al", 0.2503, 0.5738, 0.7681], ["O", 0.1667, 0.4451, 0.76], ["Y", 0.3238, 0.7767, 0.8225], ["Y", 0.6132, 0.0573, 0.8222], ["O", 0.8111, 0.4075, 0.5573], ["Y", 0.7708, 0.6102, 0.7272], ["O", 0.5235, 0.8338, 0.5511], ["O", 0.1678, 0.4436, 0.658], ["O", 0.1115, 0.7997, 0.498], ["O", 0.1224, 0.1228, 0.9821], ["O", 0.7392, 0.7099, 0.8751], ["O", 0.3068, 0.8941, 0.601], ["O", 0.2643, 0.6776, 0.5572], ["O", 0.7403, 0.3187, 0.8902], ["Y", 0.2617, 0.7852, 0.7076], ["Y", 0.3116, 0.1761, 0.552], ["O", 0.9775, 0.0316, 0.4891], ["O", 0.1103, 0.1508, 0.8385], ["O", 0.0227, 0.0062, 0.899], ["O", 0.5479, 0.9761, 0.7045], ["O", 0.7905, 0.3309, 0.4781], ["Y", 0.1255, 0.3345, 0.8157], ["O", 0.9755, 0.8881, 0.5658], ["Y", 0.6452, 0.821, 0.9168], ["O", 0.0175, 0.9652, 0.7705], ["O", 0.5938, 0.9678, 0.8846], ["O", 0.9637, 0.9958, 0.6586], ["Y", 0.4953, 0.2747, 0.6348], ["O", 0.9665, 0.5865, 0.726], ["Y", 0.6792, 0.1469, 0.9094], ["O", 0.6731, 0.1931, 0.551], ["O", 0.7301, 0.0012, 0.6216], ["O", 0.3851, 0.1894, 0.6837], ["Y", 0.6028, 0.0187, 0.5651], ["Y", 0.1061, 0.0805, 0.722], ["Y", 0.3983, 0.0042, 0.9058], ["O", 0.8267, 0.6871, 0.7955], ["O", 0.9299, 0.4716, 0.6452], ["O", 0.372, 0.8464, 0.7587], ["O", 0.87, 0.8524, 0.9822], ["O", 0.237, 0.241, 0.4943], ["O", 0.7208, 0.7627, 0.5964], ["Y", 0.4927, 0.5579, 0.6974], ["Y", 0.4886, 0.4332, 0.8029], ["O", 0.3426, 0.3182, 0.8337], ["Y", 0.06, 0.6076, 0.6639], ["O", 0.7914, 0.112, 0.8444], ["O", 0.4623, 0.0982, 0.5986], ["O", 0.2286, 0.5259, 0.9477], ["O", 0.1759, 0.7097, 0.7776], ["Y", 0.3825, 0.6363, 0.9096], ["O", 0.2355, 0.6792, 0.6433], ["O", 0.1022, 0.3666, 0.8821], ["O", 0.6654, 0.6403, 0.6709], ["O", 0.3168, 0.9572, 0.8501], ["O", 0.6577, 0.6024, 0.4562], ["O", 0.5198, 0.4245, 0.4888], ["O", 0.9461, 0.1428, 0.5881], ["O", 0.22, 0.1902, 0.7611], ["O", 0.4603, 0.0666, 0.7784], ["O", 0.86, 0.2305, 0.6563], ["O", 0.0643, 0.7941, 0.7022], ["Y", 0.6974, 0.5013, 0.8962], ["O", 0.3342, 0.7661, 0.4596], ["O", 0.1953, 0.1737, 0.6048], ["O", 0.6479, 0.5741, 0.5534], ["O", 0.9096, 0.6395, 0.5609], ["O", 0.9888, 0.515, 0.4873], ["O", 0.4177, 0.3407, 0.5735], ["O", 0.9959, 0.3009, 0.9548], ["O", 0.4985, 0.483, 0.9011], ["Al", 0.8765, 0.6847, 0.8489], ["Y", 0.966, 0.0197, 0.8342], ["Y", 0.8502, 0.2344, 0.5373], ["O", 0.641, 0.6356, 0.9788], ["O", 0.1308, 0.4534, 0.5758], ["Y", 0.596, 0.3807, 0.5489], ["Al", 0.0537, 0.9311, 0.5213], ["Y", 0.1242, 0.9986, 0.6091], ["O", 0.3574, 0.5778, 0.8082], ["Y", 0.0171, 0.487, 0.9236], ["O", 0.2172, 0.9777, 0.6792], ["O", 0.8199, 0.4956, 0.9545], ["O", 0.6296, 0.2253, 0.6811], ["O", 0.2512, 0.9337, 0.9498], ["Y", 0.3312, 0.8443, 0.5317], ["O", 0.6349, 0.1416, 0.4601], ["Y", 0.0945, 0.6023, 0.5384], ["O", 0.2912, 0.1602, 0.9089], ["O", 0.71, 0.9951, 0.9537], ["Y", 0.3942, 0.0081, 0.6567]]}, "definitions": "The barrier for holes is the channel's valence edge less the insulator's, and that for electrons is the insulator's conduction edge less the channel's. By our own rule, the glass's valence edge passes over one filled level for every 20 anions, which in oxides usually puts it 0.2 to 0.7 eV under the highest, and with nitrogen can put it further. Its conduction edge passes over up to as many empty levels that are spread over fewer than ten atoms.", "run_times": ["r²SCAN and HSE06 on the channel's crystal in our DFT code (8 atoms): 44 s on 16 vCPUs (Intel Xeon).", "melt, quench and vibrations of the glass with PET-MAD, 6 runs (100 atoms): 1,628 to 1,835 s each on 4 vCPUs (AMD EPYC, Intel Xeon).", "r²SCAN relaxation of the glass in our DFT code, 6 runs (100 atoms): 88 to 340 s each on 16 vCPUs (AMD EPYC, Intel Xeon).", "levels of the glass in our DFT code, once with HSE06 and twice with dielectric-dependent PBE0, 6 runs (100 atoms): 212 to 380 s each on 16 vCPUs (AMD EPYC, Intel Xeon).", "melt and quench of the insulator on the channel with PET-MAD, 10 runs (229 atoms): 599 to 1,861 s each on 16 vCPUs (AMD EPYC, Intel Xeon).", "r²SCAN relaxation of the stack in our DFT code, 10 runs (229 atoms): 166 to 407 s each on 16 vCPUs (AMD EPYC, Intel Xeon)."]}